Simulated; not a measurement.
{"material": "amorphous Mo₅₂W₂₅Ni₁₄Co₉", "nominal_atomic_percent": {"Co": 9.0, "Mo": 52.0, "Ni": 14.0, "W": 25.0}, "how_its_cells_were_made": "The learned potential PET-OMat-S 1.0 cooled 6 melts of about 100 atoms (starting temperature 2300 to 2700 K) at 18 to 61 K/ps, with its pressure corrected to DFT's, to 45% of their starting temperature, and then to 300 K in a few ps. VASP, in r²SCAN at one k-point, with collinear spin from a ferromagnetic start, then relaxed each glass's atoms and volume at 0 K. So fast a quench leaves more disorder than a real glass has, and the composition may really crystallise or unmix.", "cell": "Number 4 of 6. One cell's values scatter about the glass's.", "atoms_in_the_cell": {"Co": 10, "Mo": 53, "Ni": 14, "W": 25}, "structure": {"method": "A learned potential's quench, relaxed in r²SCAN by VASP.", "cubic_cell_side_angstrom": 11.476, "positions_angstrom": {"Co": [[8.84, 1.0, 10.25], [4.8, 11.3, 3.79], [9.88, 7.15, 10.95], [9.71, 4.1, 2.52], [4.28, 7.87, 8.35], [0.58, 10.03, 9.34], [8.19, 3.33, 10.18], [1.2, 11.23, 7.28], [5.11, 2.18, 3.82], [1.71, 4.97, 3.08]], "Mo": [[10.09, 3.72, 8.79], [7.54, 7.91, 11.33], [8.13, 8.21, 4.08], [1.98, 11.46, 2.94], [2.57, 2.56, 3.11], [9.73, 10.4, 4.33], [9.65, 9.66, 10.01], [8.51, 6.46, 2.18], [3.24, 9.41, 4.45], [0.22, 8.59, 0.08], [4.63, 5.38, 7.58], [4.14, 4.91, 3.32], [1.1, 2.37, 7.12], [6.54, 7.22, 6.63], [1.94, 8.88, 1.98], [2.4, 10.64, 0.05], [7.84, 10.88, 0.17], [2.22, 8.12, 9.99], [7.25, 11.02, 4.09], [10.43, 2.19, 0.0], [8.23, 5.18, 4.97], [3.77, 1.7, 10.31], [10.81, 5.64, 4.44], [3.94, 7.21, 5.74], [6.65, 0.8, 2.07], [3.98, 1.02, 1.43], [7.3, 4.58, 7.72], [5.26, 3.2, 1.44], [5.67, 0.7, 6.08], [3.64, 5.95, 10.13], [2.11, 9.03, 7.24], [5.31, 6.05, 1.04], [6.27, 9.16, 9.13], [9.48, 5.86, 7.11], [9.76, 3.12, 6.26], [4.44, 8.32, 11.45], [9.31, 8.96, 1.43], [3.45, 1.06, 7.74], [10.53, 0.9, 8.35], [8.53, 8.0, 8.45], [3.0, 3.93, 0.37], [1.36, 0.86, 9.6], [0.39, 3.25, 4.53], [2.81, 0.5, 5.35], [9.0, 2.09, 3.86], [2.34, 5.01, 5.58], [6.45, 8.98, 2.04], [11.37, 0.76, 5.37], [5.28, 10.74, 11.29], [0.9, 3.26, 10.11], [7.01, 2.79, 5.54], [0.56, 7.34, 6.12], [2.86, 3.86, 8.61]], "Ni": [[5.36, 2.74, 7.93], [8.21, 2.55, 1.14], [10.72, 8.06, 3.63], [2.29, 6.48, 7.95], [9.57, 7.98, 5.94], [9.14, 0.1, 2.17], [4.18, 7.71, 2.77], [8.58, 5.71, 9.6], [8.28, 10.87, 8.46], [1.58, 1.59, 0.65], [4.12, 10.03, 1.96], [5.64, 4.86, 5.45], [5.68, 8.96, 4.56], [11.28, 10.16, 2.38]], "W": [[0.46, 4.88, 7.42], [6.15, 6.62, 3.78], [3.84, 2.96, 5.82], [11.22, 1.39, 2.54], [11.29, 6.51, 1.73], [6.17, 6.59, 9.57], [10.48, 9.89, 7.23], [5.87, 0.2, 8.69], [0.73, 9.76, 4.88], [7.02, 4.07, 3.02], [7.39, 4.92, 0.33], [0.82, 5.78, 10.42], [8.77, 0.56, 6.22], [0.55, 3.81, 1.49], [1.75, 7.16, 3.88], [5.43, 4.05, 10.13], [7.79, 1.99, 8.2], [11.05, 11.21, 0.12], [10.03, 4.81, 11.46], [3.46, 10.3, 9.18], [2.48, 6.44, 1.17], [4.78, 9.8, 6.79], [11.29, 7.59, 8.7], [7.52, 9.66, 6.4], [6.44, 1.7, 10.88]]}}, "density": {"method": "The volume that VASP's r²SCAN gave after the learned potential's quench.", "known_error": "Against 31 measured amorphous metals it was 3% high on average, and its root-mean-square error in a change was 9%.", "g_per_cm3": 12.2}}